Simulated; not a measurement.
{"formula": "CsSr2PaO5", "space_group": "Immm", "property": "refractive index and optical absorption", "method": {"name": "r²SCAN by independent particles, moved to HSE06's gap, without excitons, local fields, phonons or spin–orbit coupling", "program": "dft", "known_error": "In our tests on 54 crystals with direct gaps over 1.2 eV, it missed the refractive index measured below the gap by 3% on average, while Abbe numbers were about a quarter too high, and absorption near the edge was often only half the measured."}, "notes": ["If p, d or f levels of Pa form a band edge, spin–orbit coupling mixes them, which can brighten a weak or forbidden transition, though not one that parity forbids, and can shrink the spread between polarisations. r²SCAN misplaces the f levels of Pa, so the transitions from or to them are unreliable.", "The onsets share the error of HSE06's gap. In our three tests on gaps that end in an empty f level, HSE06 without spin–orbit coupling lay 0 to 1.1 eV above the measured optical gap.", "Coordinates of k are in the reciprocal axes of the conventional cell.", "The remaining notes are on the crystal's structure and ground state.", "Few compounds of Pa have been made, so a missing competing phase is likelier than usual.", "Where empty 5f levels set the gap, that in r²SCAN can be far narrower than a hybrid functional's, and we haven't tested it against measurement.", "With spin–orbit coupling a gap in r²SCAN is usually too narrow, so it needn't be nearer the real one than the gap without."], "caution": "Some of these results are doubtful; see the notes after them.", "values": {"refractive_index_at_long_wavelengths": 1.85, "electronic_permittivity": 3.41, "refractive_index_at_589_nm": 1.88, "refractive_index_at_589_nm_by_polarisation": {"along a": 1.85, "along b": 1.87, "along c": 1.92}, "birefringence_at_long_wavelengths": 0.063, "birefringence_at_589_nm": 0.067, "abbe_number": 42, "onset_of_direct_absorption_at_1_per_μm_eV": 5.51, "onset_above_band_gap_eV": 0.34, "onset_of_direct_absorption_at_10_per_μm_eV": 5.9, "direct_absorption_at_589_nm_per_μm": 0, "efficiency_of_an_ideal_solar_cell_0.5_μm_thick_by_direct_absorption_percent": 0.0}, "structure": {"cell": {"a": 4.431, "b": 6.491, "c": 11.777}, "sites": [["Cs", "2a", 0, 0, 0], ["Sr", "4j", 0.5, 0, 0.2748], ["Pa", "2c", 0.5, 0.5, 0], ["O", "2d", 0.5, 0, 0.5], ["O", "8l", 0, 0.2177, 0.3606]], "relaxed_in": "r²SCAN", "starting_structure": "a calculated one from the Alexandria database"}, "ground_state": {"method": "r²SCAN", "program": "dft", "energy_above_hull_meV_per_atom": 10, "magnetic_order": "none"}, "notes_on_the_results": {"notes": ["Every transition is moved up by 1.34 eV, which makes the least direct gap 5.18 eV, as in HSE06. That is also its band gap.", "The transition across r²SCAN's least direct gap, at the zone-boundary point k = (0, 0.5, 0.5), is forbidden or nearly so: its Kane energy 2|p|²/m is under 0.01 eV. No transition at that point up to 3.0 eV higher has a mean Kane energy of 1 eV.", "Direct absorption that is under 1 per μm, but can still matter in a thick piece, begins at the least direct gap of 5.18 eV.", "Some polarisation reaches 1 per μm at 5.48 eV, and at 5.73 eV all of them do, a spread of 0.26 eV. By axis, it is first reached at 5.70 eV along a, 5.48 eV along b and 5.66 eV along c. In between, the strongest absorption falls back to 0.74 per μm, at 5.65 eV.", "Up to 12 eV, the mean ε₂, smoothed by 0.1 eV, has a peak of 5.4 at 9.3 eV.", "Spin–orbit coupling, which is left out, narrows the least direct gap by 0.27 eV, and may move the onsets by as much."]}, "run_times": {"this_property": ["HSE06 single point with band energies (9 atoms, 45 k-points, bands at 7 k-points): 44 s on 16 vCPUs (AMD EPYC).", "r²SCAN single point with independent-particle optics (9 atoms, 120 k-points, 60-point k-mesh for the optics, 92 bands, k·p interpolation between the k-points): 60 s on 4 vCPUs (Intel Xeon).", "r²SCAN single point with independent-particle optics (9 atoms, 120 k-points, 1 k-point for the optics, 41 empty bands): 16 s on 4 vCPUs (AMD EPYC).", "Together these used 17 vCPU-minutes."]}}